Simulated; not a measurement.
{"formula": "LaYAs2", "space_group": "R-3m", "property": "electric field gradients and quadrupole couplings", "method": {"name": "r²SCAN+rVV10", "program": "dft", "known_error": "In our tests on 74 crystals, 83 quadrupole couplings of various elements lay typically 10% from the measured ones, and within 25% four times in five, though small ones can be far off."}, "notes": ["The gradients are for atoms at rest. Vzz is the tensor's principal value of largest size. A coupling is the size of eQVzz/h, for the isotope's tabulated quadrupole moment Q (Stone, IAEA, INDC(NDS)-0833, 2021)."], "caution": "Some of these results are doubtful; see the notes after them.", "values": {"sites": {"La": {"Vzz_1e21_V_per_m2": 0.07, "asymmetry": 0.0, "isotope": "139La", "quadrupole_coupling_size_MHz": 0.374, "highest_NQR_line_MHz": 0.08}, "Y": {"Vzz_1e21_V_per_m2": -0.09, "asymmetry": 0.0}, "As": {"Vzz_1e21_V_per_m2": -0.01}}}, "structure": {"cell": {"a": 4.238, "c": 20.741}, "sites": [["La", "3a", 0, 0, 0], ["Y", "3b", 0, 0, 0.5], ["As", "6c", 0, 0, 0.2456]], "relaxed_in": "r²SCAN+rVV10", "starting_structure": "a calculated one from the Alexandria database"}, "ground_state": {"method": "r²SCAN+rVV10", "program": "dft", "energy_above_hull_meV_per_atom": 12, "magnetic_order": "none"}, "notes_on_the_results": {"notes": ["By Löwdin's projections, As's p orbital along the axis of Vzz holds 1.34 electrons, and the two across it 1.35 each on average. These counts move charge from anions to cations, so they compare only between sites with like neighbours, and to about 0.03 electron. In our tests an imbalance of under 0.2 electron followed the gradient poorly.", "At La and Y, a coarser mesh of k-points may change the gradient by up to a quarter, or by 0.04 × 10²¹ V/m² where it is small.", "At As the asymmetry comes out as 0.00, with Vzz along c, and 75As's coupling and highest NQR line as 0.08 and 0.04 MHz. Only Vzz is given as a value, and it shows only that the gradient is near zero, since in a metal so small a one may be mostly the k-mesh's noise."]}, "run_times": {"this_property": ["r²SCAN+rVV10 single point with electric field gradients, 2 runs (4 atoms): 11 s (4,000 k-points) and 13 s (8,788 k-points) on 16 vCPUs (AMD EPYC).", "r²SCAN+rVV10 single point (4 atoms, 2,048 k-points): 24 s on 4 vCPUs (AMD EPYC).", "Together these used 8.0 vCPU-minutes."]}}